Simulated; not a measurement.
{"formula": "PrScO3", "space_group": "Pnma", "property": "the electronic and static permittivities, Born charges and optical vibrations at Γ", "method": {"name": "the dielectric response, starting from the crystal as relaxed in r²SCANh", "program": "our DFT code", "run_in": "r²SCANh", "by_quantity": ["birefringence: r²SCANh, of the electrons alone, at long wavelengths; in size", "refractive index: r²SCANh, of the electrons alone, at long wavelengths"], "in_general": "Perturbation theory gives the electronic permittivity and, except in most magnets, the Born charges. Where it can't take the ground state's functional, another stands in. Harmonic vibrations give the ions' part. Against measurements, r²SCAN's electronic permittivity was typically 5% off (HSE06's 2%), at worst 31% high or 66% low, and the top frequency 3%. Across 120 crystals, r²SCAN's static permittivity was typically 4% off below 20, and 21% above. Our DFT code gives the electrons' response and force constants. A repeat uses VASP. Our own scripts take slopes where runs give only forces or Berry phases, impose symmetry and sum rules, find the modes, and apply Gonze and Lee's formulas.", "caveats": ["Our DFT code calculated the response to a field and the vibrations at Γ by perturbation theory in r²SCANh, for the relaxed crystal. The force constants come from a coarser k-mesh than usual, and are corrected by the change that r²SCAN shows between the two. The field's k-mesh was a little too coarse. So the response is corrected by two thirds of the change that r²SCAN shows from that mesh to a converged one, since HSE06's electronic permittivity changed by about that share in our tests.", "Our PAW files hold the 4f electrons of Pr in the core, as those of a trivalent ion, so its 4f moments and levels are left out unless a method treats that shell by name."]}, "structure": {"cell": {"a": 5.803, "b": 8.04, "c": 5.609}, "sites": [["Pr", "4c", 0.0532, 0.25, 0.4857], ["Sc", "4a", 0, 0, 0], ["O", "4c", 0.4634, 0.25, 0.6028], ["O", "8d", 0.2025, 0.5547, 0.7018]], "relaxed_in": "r²SCANh", "starting_structure": "a measured one from the Crystallography Open Database"}, "values": {"electronic_permittivity": 4.34, "static_permittivity": 22.8, "refractive_index": 2.083, "birefringence": 0.05, "lowest_optical_vibration_at_Γ_in_cm⁻¹": 94, "highest_vibration_at_Γ_without_the_longitudinal_shift_in_cm⁻¹": 680, "highest_vibration_at_Γ_with_the_longitudinal_shift_in_cm⁻¹": 680}, "notes_on_the_results": {"notes": ["Our DFT code calculated the response to a field and the vibrations at Γ by perturbation theory in r²SCANh, for the relaxed crystal. The force constants come from a coarser k-mesh than usual, and are corrected by the change that r²SCAN shows between the two. The field's k-mesh was a little too coarse. So the response is corrected by two thirds of the change that r²SCAN shows from that mesh to a converged one, since HSE06's electronic permittivity changed by about that share in our tests. Uncorrected, its mean is 4.31.", "Electronic permittivity ε∞, with the ions held: 4.37 along a, 4.22 along b and 4.43 along c, with a mean of 4.34. Well below the gap and above the vibrations, the mean gives a refractive index of 2.083, and the birefringence is 0.050.", "Born charges in e, as means over directions: Pr +3.98, Sc +3.94, O1 −2.66 (principal values −3.12, −2.83 and −2.02), O2 −2.63 (principal values −3.25, −2.46 and −2.19).", "Static permittivity, with the ions free and the cell held: 21.1 along a, 22.9 along b and 24.3 along c, with a mean of 22.8. Of the 18.4 that the ions add to the mean, 3.43 comes from the vibration at 173 cm⁻¹ (kinetic energy 53% O, 31% Pr and 15% Sc), 3.26 from that at 155 cm⁻¹ (63% O, 23% Pr and 14% Sc) and 2.08 from that at 198 cm⁻¹ (39% O, 37% Pr and 24% Sc). The lowest vibration that adds 0.1 or more is at 110 cm⁻¹ (82% Pr and 13% Sc), and adds 0.19. The polar vibrations' mean frequency, weighted by what each adds and taken over inverse squares, is 211 cm⁻¹.", "Optical vibrations at Γ, without the longitudinal shift, run from 94 to 680 cm⁻¹, and number 57. The lowest one's kinetic energy is 84% Pr and 11% O, and the highest one's 100% O. With the field that a long polar wave brings, the polar vibrations reach 668 cm⁻¹ at most, so the highest frequency is still the 680 of one that isn't polar."]}, "run_times": {"this_calculation": ["Our DFT code, r²SCANh DFPT Γ-point phonons with their ground state (20 atoms, 18 k-points): 13 min on 16 vCPUs (AMD EPYC).", "Our DFT code, r²SCAN DFPT Γ-point phonons with their ground state, 2 runs (20 atoms): 2.6 min (18 k-points) and 2.6 min (36 k-points) on 16 vCPUs.", "Our DFT code, r²SCANh single point (20 atoms, 12 k-points): 21 s on 16 vCPUs (AMD EPYC).", "Our DFT code, r²SCANh DFPT permittivity and Born charges with their ground state (20 atoms, 12 k-points): 2.4 min on 16 vCPUs (AMD EPYC).", "Our DFT code, r²SCAN DFPT permittivity and Born charges with their ground state (20 atoms, 12 k-points): 3.5 min on 4 vCPUs (Intel Xeon).", "Our DFT code, r²SCAN DFPT permittivity and Born charges with their ground state (20 atoms, 36 k-points, 144-point k-mesh for the field's response in a reduced basis): 64 s on 16 vCPUs (AMD EPYC).", "Together these used 6.1 vCPU-hours."]}}